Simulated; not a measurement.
{"formula": "Cu2CdGeS4", "space_group": "Pmn2_1", "property": "Seebeck coefficient against doping and temperature", "of": {"carriers": "electrons"}, "method": {"name": "Boltzmann equation at a constant relaxation time, on r²SCAN's bands with spin–orbit coupling", "program": "The DFT code and BoltzTraP2 26.3.1", "known_error": "In our tests on 18 doped crystals with gaps under 1 eV in r²SCAN, it missed 76 measured coefficients by 24 μV/K in the median, and nine in ten by under 100."}, "notes": ["BoltzTraP2 interpolated the bands from 123 k-points that symmetry leaves distinct, and misses further points near the edges by about 2 meV.", "Each mass is that of one parabolic band with as many electrons and the same conductivity or Seebeck coefficient. Those are of the electrons alone, and count the undoped crystal's own among them.", "The values without an axis are for grains of all orientations side by side.", "While one sign of carrier conducts, the coefficient depends on how the relaxation time changes with energy, and not on its length. The second set of values has scattering in proportion to the density of states, which in doped crystals missed measurements by more, nearly always falling short, and sometimes had the wrong sign.", "Doping only moves the Fermi level in the static crystal's bands, which is crude at 10²¹ per cm³. Phonon drag and polarons are left out, and whether the crystal can be so doped or so heated isn't calculated.", "The remaining notes are on the crystal's structure and ground state.", "r²SCAN puts Cu's and Ag's filled d levels too high, so such a compound's gap is typically 0.6 to 1.1 eV too narrow, and can close."], "caution": "Some of these results are doubtful; see the notes after them.", "values": {"net_doping_per_cm3": [1e+18, 1e+19, 1e+20, 1e+21], "seebeck_coefficient_microvolt_per_K": {"300 K": [-259, -99, -29, null], "600 K": [-353, -172, -59, null], "900 K": [-391, -227, -95, null]}, "seebeck_coefficient_with_scattering_by_density_of_states_microvolt_per_K": {"300 K": [-204, -58, -5, null], "600 K": [-291, -114, -9, null], "900 K": [-336, -158, -20, null]}, "seebeck_coefficient_by_axis_microvolt_per_K": {"a": {"300 K": [-260, -100, -31, null], "600 K": [-354, -173, -64, null], "900 K": [-387, -231, -106, null]}, "b": {"300 K": [-258, -99, -28, null], "600 K": [-352, -170, -58, null], "900 K": [-394, -225, -92, null]}, "c": {"300 K": [-259, -99, -29, null], "600 K": [-352, -171, -56, null], "900 K": [-391, -224, -86, null]}}, "conductivity_over_relaxation_time_1e18_per_ohm_m_s": {"300 K": [0.16, 1.5, 9.8, null], "600 K": [0.15, 1.4, 9.4, null], "900 K": [0.14, 1.2, 8.6, null]}, "conductivity_over_relaxation_time_by_axis_1e18_per_ohm_m_s": {"a": {"300 K": [0.16, 1.4, 9.8, null], "600 K": [0.14, 1.3, 9.5, null], "900 K": [0.14, 1.2, 8.9, null]}, "b": {"300 K": [0.16, 1.4, 9.0, null], "600 K": [0.14, 1.3, 8.7, null], "900 K": [0.13, 1.1, 7.9, null]}, "c": {"300 K": [0.18, 1.6, 11, null], "600 K": [0.16, 1.5, 10, null], "900 K": [0.15, 1.3, 9.0, null]}}, "undoped_seebeck_coefficient_microvolt_per_K": {"600 K": -520, "900 K": -351}, "undoped_seebeck_coefficient_with_scattering_by_density_of_states_microvolt_per_K": {"600 K": -666, "900 K": -434}, "undoped_seebeck_coefficient_by_axis_microvolt_per_K": {"a": {"600 K": -409, "900 K": -287}, "b": {"600 K": -585, "900 K": -396}, "c": {"600 K": -574, "900 K": -375}}, "undoped_conductivity_over_relaxation_time_1e18_per_ohm_m_s": {"600 K": 0.0019, "900 K": 0.049}, "undoped_conductivity_over_relaxation_time_by_axis_1e18_per_ohm_m_s": {"a": {"600 K": 0.002, "900 K": 0.051}, "b": {"600 K": 0.0017, "900 K": 0.044}, "c": {"600 K": 0.002, "900 K": 0.052}}, "undoped_carriers_of_each_sign_per_cm3": {"600 K": 1.1e+16, "900 K": 3.4e+17}, "fermi_level_above_the_conduction_band_bottom_eV": {"300 K": [-0.01, 0.09, 0.36, null], "600 K": [-0.08, 0.07, 0.35, null], "900 K": [-0.17, 0.02, 0.32, null]}, "conductivity_mass_in_electron_masses": {"300 K": [0.17, 0.19, 0.29, null], "600 K": [0.19, 0.21, 0.3, null], "900 K": [0.22, 0.23, 0.33, null]}, "seebeck_mass_in_electron_masses": {"300 K": [0.16, 0.17, 0.21, null], "600 K": [0.17, 0.17, 0.22, null], "900 K": [0.18, 0.19, 0.24, null]}, "highest_power_factor_over_relaxation_time_1e10_W_per_m_K2_s": {"300 K": 1.5, "600 K": 4.1, "900 K": 9.6}, "doping_at_that_power_factor_per_cm3": {"300 K": 5e+18, "600 K": 2e+19, "900 K": 3e+20}, "seebeck_coefficient_at_that_power_factor_microvolt_per_K": {"300 K": -137, "600 K": -136, "900 K": -76}, "with_a_coefficient_of_at_least_100_microvolt_per_K": {"highest_power_factor_over_relaxation_time_1e10_W_per_m_K2_s": {"900 K": 7.7}, "doping_at_that_power_factor_per_cm3": {"900 K": 6e+19}, "seebeck_coefficient_at_that_power_factor_microvolt_per_K": {"900 K": -118}}, "gap_of_these_bands_eV": 0.8}, "structure": {"cell": {"a": 7.698, "b": 6.536, "c": 6.293}, "sites": [["Cu", "4b", 0.2494, 0.172, 0], ["Cd", "2a", 0, 0.3423, 0.498], ["Ge", "2a", 0, 0.6776, 0.9958], ["S", "2a", 0, 0.3451, 0.9027], ["S", "2a", 0, 0.7047, 0.3523], ["S", "4b", 0.2304, 0.8449, 0.863]], "relaxed_in": "r²SCAN", "starting_structure": "a measured one from the Crystallography Open Database"}, "ground_state": {"method": "r²SCAN", "program": "dft", "energy_above_hull_meV_per_atom": 0, "magnetic_order": "none"}, "notes_on_the_results": {"notes": ["The undoped crystal's own electrons and holes change the coefficient by 10 μV/K or more up to 10¹⁸ per cm³ at 900 K, and the second set's often at heavier doping and lower temperature too. Those values hang on the gap, and on giving electrons and holes the same relaxation time. r²SCAN usually makes a gap too narrow. HSE06 gives these bands a gap of 1.67 eV.", "The bands have a gap of 0.80 eV, against a gap of 0.81 eV without spin–orbit coupling.", "Within 0.3 eV of their bottom, the conduction bands have minima at Γ (one valley).", "The undoped values hang on the gap, and the coefficient above all on the assumption that electrons and holes have the same relaxation time. At 600 K they hold only for a perfect crystal, since a real one's defects can outnumber so few carriers. At 300 K the gap is too wide for the sums to give them.", "A null Seebeck coefficient at one doping is where the Fermi level would lie over 0.5 eV beyond the gap, which wasn't calculated.", "The highest power factor is sought among the dopings of 10¹⁷ to 10²¹ per cm³ that give the coefficient the carriers' own sign, and leave the Fermi level within 0.5 eV of the gap. At 900 K it is still rising at one of those limits. At 900 K its coefficient is under 100 μV/K in size, so the carriers' own conduction of heat would leave a poor thermoelectric."]}, "run_times": {"this_property": ["r²SCAN+SOC single point with band energies, 4 runs (16 atoms, 72 k-points): from 39 s (bands at 9 k-points) to 1.8 min (bands at 76 k-points) on 16 vCPUs (AMD EPYC), summing to 4.1 min.", "BoltzTraP2, band interpolation and Boltzmann transport (16 atoms, 22 bands, 123 irreducible k-points): 13 s on 4 vCPUs (AMD EPYC).", "BoltzTraP2, band interpolation and search for valleys (16 atoms, 22 bands, 123 irreducible k-points): 10 s on 4 vCPUs (AMD EPYC).", "Together these used 67 vCPU-minutes."]}}